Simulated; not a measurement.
{"material": "amorphous B₆₉C₃₁ at 2.101 g/cm³", "family": "covalent amorphous films", "design": {"base": "B", "second": "C", "second_percent": 31, "third": null, "third_percent": 0, "fourth": null, "fourth_percent": 0, "packing": 77}, "nominal_atomic_percent": {"B": 69.0, "C": 31.0}, "method": "One cell of this glass, which learned potentials quenched from the melt and DFT then relaxed. One cell's values scatter about the glass's. Springs hindered gas molecules from forming while it was hot, and where there is Si they also hinder any O from bonding to C or H. The density is an input. So fast a quench leaves far more dangling bonds than a real film has, and the composition may really crystallise or unmix. VASP then calculated the cells in r²SCAN+rVV10 at one k-point, without spin. A cell counts as relaxed if no force is over 0.15 eV/Å. A learned potential proposes how the ions follow a strain or a field, and directions in which it slides are pinned. That can leave one cell's modulus a fifth too high. The moduli are Voigt's averages, an upper bound. Neighbours are counted within 0.4 Å of the sum of their covalent radii but not across four-membered rings, and their means are over the atoms other than hydrogen. The mean bond length averages each kind of bond's median, and leaves out bonds to hydrogen. The formation energy is from the elements' crystals and molecules, whose runs had their own cutoff and k-meshes, with no correction. The electrons' responses are plain r²SCAN's. The spectrum is of independent electrons on a finer mesh, with the empty bands raised by HSE06's shift. The index is at 633 nm, from ε∞ in a finite field, with that spectrum's dispersion. A defect's absorption can pull a cell's index below √ε∞.", "check_against_measurements": {"summary": "Against measurements on deposited films, at their measured densities, this method's mean error, and its root-mean-square error in a change, were: Young's modulus 15% high and 31% (9 cases, and 4 with no value); index 31% high and 76% (10 cases, and 7 with no value); dielectric constant κ 4% low and 23% (13 cases, and 1 with no value). Over amorphous materials of all sorts, they were 1% high and 2% for 50 bond lengths, and 1% high and 13% for 53 coordination numbers. The index did no better than predicting no change. No formation energy or thermal conductivity was compared.", "properties": {"Young's modulus": {"bar": "missed, with an error in a change of 31%, against a bar of 22% and 143% for predicting no change", "least_change_taken_as_resolved": "37%"}, "dielectric constant κ": {"bar": "missed, with an error in a change of 23%, against a bar of 15% and 40% for predicting no change", "least_change_taken_as_resolved": "27%"}, "mean bond length": {"bar": "missed, with an error in a change of 2.7% among films, against a bar of 2% and 22% for predicting no change", "least_change_taken_as_resolved": "4%"}, "mean coordination number": {"bar": "missed, with an error in a change of 13% (15% among films), against a bar of 10% and 69% for predicting no change", "least_change_taken_as_resolved": "17%"}}, "failed": {"refractive index": "an error in a change of 76%, against a bar of 3.5% and 18% for predicting no change"}}, "atoms_in_the_cell": {"B": 70, "C": 31}, "density_g_per_cm3": 2.101, "youngs_modulus_gpa": 254.863, "mean_coordination": 4.614, "mean_bond_length_angstrom": 1.711, "formation_energy_ev_per_atom": 0.336, "pressure_gpa": -8.787, "bulk_modulus_gpa": 137.929, "shear_modulus_gpa": 106.902, "failures": [], "structure_from_the_learned_potential": {"cubic_cell_side_angstrom": 9.627, "positions_angstrom": {"B": [[3.444, 4.314, 0.053], [0.272, 1.375, 6.509], [3.951, 1.225, 2.525], [6.296, 3.086, 2.841], [2.446, 7.238, 6.775], [7.127, 4.413, 0.421], [4.964, 9.491, 1.397], [4.238, 7.143, 2.34], [7.264, 5.439, 4.29], [1.368, 1.03, 3.705], [4.61, 9.179, 8.181], [6.055, 7.219, 6.558], [7.281, 6.585, 5.611], [8.574, 5.363, 5.476], [8.342, 5.758, 1.197], [4.934, 4.278, 4.694], [2.205, 4.786, 7.561], [2.849, 2.579, 4.572], [5.092, 2.01, 3.557], [4.553, 8.526, 4.197], [7.007, 0.572, 6.526], [2.834, 8.197, 8.312], [4.21, 1.41, 0.899], [5.992, 7.197, 1.67], [4.378, 6.579, 6.347], [6.019, 7.99, 8.206], [5.257, 0.263, 3.274], [0.345, 4.899, 1.034], [0.074, 7.891, 8.555], [7.958, 3.57, 7.487], [7.38, 8.167, 2.489], [5.606, 5.838, 2.794], [3.927, 8.894, 6.567], [9.004, 0.633, 9.564], [8.981, 1.889, 5.049], [4.724, 2.748, 1.832], [3.44, 6.557, 8.183], [8.825, 7.415, 2.031], [4.477, 7.676, 9.094], [8.789, 7.21, 5.16], [5.188, 2.504, 9.602], [1.289, 0.077, 6.031], [1.276, 7.244, 0.71], [0.304, 5.507, 7.05], [6.87, 0.176, 2.247], [6.599, 5.735, 1.243], [3.952, 6.34, 3.87], [6.525, 2.238, 6.275], [6.693, 1.415, 3.648], [7.5, 7.35, 0.834], [0.845, 0.018, 9.534], [7.705, 1.293, 0.811], [8.631, 0.317, 5.812], [4.177, 3.283, 7.3], [8.491, 0.72, 7.555], [5.768, 9.019, 6.794], [8.397, 5.604, 9.03], [5.212, 6.409, 7.983], [6.554, 0.087, 0.378], [0.991, 9.052, 4.329], [7.7, 2.161, 2.32], [2.536, 4.892, 5.646], [5.781, 4.901, 8.571], [6.589, 1.68, 9.133], [9.598, 5.871, 2.559], [0.677, 3.452, 1.872], [1.773, 7.973, 3.288], [7.691, 7.075, 3.848], [5.039, 0.758, 9.294], [6.761, 2.863, 0.98]], "C": [[1.544, 8.413, 9.258], [8.543, 8.987, 8.684], [7.394, 1.509, 5.115], [8.843, 5.862, 3.954], [0.386, 2.947, 6.002], [0.049, 1.834, 3.693], [5.07, 2.75, 6.11], [2.199, 3.028, 2.155], [3.322, 7.697, 3.504], [2.404, 8.764, 6.511], [9.228, 2.533, 2.601], [4.651, 3.754, 8.783], [7.306, 1.923, 7.69], [7.355, 4.612, 8.471], [1.147, 5.833, 9.581], [3.328, 3.532, 1.459], [3.977, 5.444, 5.151], [2.675, 3.534, 6.893], [1.924, 3.219, 5.65], [9.421, 8.672, 5.188], [4.937, 8.086, 5.675], [2.527, 1.835, 3.076], [6.118, 4.514, 3.624], [9.154, 4.103, 6.54], [1.645, 5.892, 6.412], [2.527, 5.374, 8.966], [0.031, 6.288, 8.446], [4.672, 7.906, 1.072], [0.814, 7.261, 2.213], [4.406, 2.672, 4.798], [7.208, 8.421, 9.236]]}}, "structure_relaxed_by_dft": {"cubic_cell_side_angstrom": 9.627, "positions_angstrom": {"B": [[3.385, 4.31, 0.031], [0.287, 1.31, 6.463], [3.955, 1.204, 2.503], [6.287, 3.084, 2.844], [2.498, 7.199, 6.738], [7.016, 4.397, 0.442], [4.904, 9.467, 1.439], [4.29, 7.049, 2.364], [7.303, 5.428, 4.331], [1.358, 0.99, 3.63], [4.634, 9.166, 8.192], [6.069, 7.248, 6.547], [7.285, 6.656, 5.549], [8.645, 5.437, 5.536], [8.32, 5.813, 1.176], [4.969, 4.283, 4.719], [2.087, 4.761, 7.559], [2.83, 2.507, 4.592], [5.077, 2.021, 3.549], [4.552, 8.566, 4.224], [7.032, 0.58, 6.498], [2.864, 8.217, 8.275], [4.214, 1.415, 0.89], [6.046, 7.217, 1.865], [4.382, 6.599, 6.368], [6.036, 7.981, 8.214], [5.266, 0.267, 3.253], [0.305, 4.929, 0.984], [0.082, 7.927, 8.503], [7.953, 3.566, 7.505], [7.431, 8.203, 2.527], [5.481, 5.735, 2.697], [3.936, 8.957, 6.61], [8.993, 0.663, 9.56], [9.027, 1.921, 5.041], [4.698, 2.747, 1.796], [3.443, 6.551, 8.154], [8.846, 7.42, 2.038], [4.519, 7.631, 9.102], [8.907, 7.195, 5.201], [5.162, 2.504, 9.577], [1.146, 9.487, 6.145], [1.295, 7.203, 0.656], [0.284, 5.511, 7.006], [6.93, 0.208, 2.261], [6.631, 5.724, 1.323], [3.841, 6.377, 3.948], [6.548, 2.279, 6.253], [6.675, 1.426, 3.652], [7.485, 7.394, 0.883], [0.816, 9.616, 9.502], [7.674, 1.271, 0.826], [8.671, 0.342, 5.763], [4.161, 3.343, 7.239], [8.517, 0.789, 7.551], [5.781, 9.048, 6.808], [8.395, 5.65, 9.053], [5.235, 6.393, 7.955], [6.529, 0.071, 0.382], [0.986, 9.037, 4.22], [7.665, 2.157, 2.284], [2.645, 4.971, 5.755], [5.738, 4.854, 8.522], [6.546, 1.664, 9.124], [9.624, 5.856, 2.573], [0.682, 3.538, 1.925], [1.783, 7.948, 3.215], [7.781, 7.078, 3.895], [5.031, 0.741, 9.282], [6.671, 2.837, 0.985]], "C": [[1.58, 8.407, 9.238], [8.538, 8.999, 8.695], [7.403, 1.554, 5.101], [8.895, 5.872, 3.971], [0.363, 2.946, 5.964], [0.057, 1.848, 3.612], [5.089, 2.844, 6.083], [2.202, 3.072, 2.182], [3.326, 7.735, 3.532], [2.426, 8.726, 6.527], [9.176, 2.566, 2.569], [4.581, 3.73, 8.753], [7.299, 1.917, 7.694], [7.35, 4.6, 8.506], [1.118, 5.831, 9.518], [3.314, 3.579, 1.474], [4.024, 5.451, 5.154], [2.651, 3.605, 6.811], [1.856, 3.053, 5.716], [9.567, 8.646, 5.309], [4.93, 8.113, 5.691], [2.532, 1.827, 3.081], [6.114, 4.537, 3.624], [9.206, 4.054, 6.635], [1.652, 5.901, 6.382], [2.488, 5.36, 8.93], [0.006, 6.326, 8.398], [4.656, 7.873, 1.091], [0.832, 7.248, 2.155], [4.38, 2.651, 4.791], [7.193, 8.422, 9.25]]}}, "run_times": ["melt and quenches on learned NEPs in LAMMPS, and an anneal on PET-MAD-S 1.6, 6 runs (99 to 101 atoms): 3,018 to 6,655 s each on 4 vCPUs (AMD EPYC, Intel Xeon).", "r²SCAN+rVV10 relaxation in VASP, 6 runs (99 to 101 atoms): 342 to 1,687 s each on 16 vCPUs (AMD EPYC, Intel Xeon).", "r²SCAN response to a field in VASP, 3 runs (99 to 101 atoms): 499 to 1,599 s each on 16 vCPUs (AMD EPYC, Intel Xeon).", "r²SCAN+rVV10 force constants in VASP, 3 runs (99 to 101 atoms): 418 to 676 s each on 16 vCPUs (AMD EPYC, Intel Xeon).", "r²SCAN+rVV10 elastic constants in VASP, 5 runs (99 to 101 atoms): 614 to 790 s each on 16 vCPUs (AMD EPYC, Intel Xeon).", "HSE06 levels in VASP, 4 runs (99 to 101 atoms): 33 to 53 s each on 16 vCPUs (AMD EPYC, Intel Xeon).", "r²SCAN optical spectrum in VASP, 4 runs (99 to 101 atoms): 127 to 241 s each on 16 vCPUs (AMD EPYC, Intel Xeon).", "r²SCAN response to a field in VASP, with no result: 46 s on 16 vCPUs (AMD EPYC).", "r²SCAN+rVV10 elastic constants in VASP, with no result: 403 s on 16 vCPUs (AMD EPYC)."]}